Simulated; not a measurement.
{"formula": "Mg", "space_group": "P6_3/mmc", "property": "the optical frequencies, with the atoms that move in each", "method": {"name": "lattice dynamics at Γ, starting from the crystal as relaxed in LAK", "program": "VASP 6.6.1", "run_in": "LAK", "as_run": ["VASP calculated the vibrations at Γ from displacements in LAK, for the relaxed crystal."], "in_general": "The harmonic frequencies at the zone centre of the primitive cell are calculated in the ground state's own method and magnetic order, for a metal or an insulator. They leave out the longitudinal shift, anharmonicity and the rest of the zone, so they can't show that a crystal is stable. Against 15 or more crystals' measurements, r²SCAN's and HSE06's highest frequency was typically 2 or 3% off, more if soft. Our DFT code gives the force constants, or VASP the forces on displaced atoms, from which our own scripts take them. The scripts impose the crystal's symmetry and the acoustic sum rule, and find the modes."}, "notes": ["VASP calculated the vibrations at Γ from displacements in LAK, for the relaxed crystal."], "values": {"lowest_optical_vibration_at_Γ_in_cm⁻¹": 136, "highest_vibration_at_Γ_without_the_longitudinal_shift_in_cm⁻¹": 261}, "structure": {"cell": {"a": 3.154, "c": 5.182}, "sites": [["Mg", "2c", "1/3", "2/3", 0.25]], "relaxed_in": "LAK", "starting_structure": "a measured one from the Crystallography Open Database"}, "notes_on_the_results": {"notes": ["Optical vibrations at Γ in cm⁻¹: 136 (×2), 261.", "The root mean square of all the frequencies at Γ, with the three acoustic ones as zero, is 133 cm⁻¹."]}, "run_times": {"this_calculation": ["VASP, LAK forces in one displaced cell for Γ phonons, 2 runs (2 atoms, 5,733 k-points): 34 to 77 s each on 16 vCPUs."]}}